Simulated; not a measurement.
{"formula": "LiCa3OsO6", "space_group": "R-3c", "property": "relaxed structure and ground state", "method": {"name": "BEEF-vdW", "program": "VASP 6.6.1", "in_general": "The crystal is relaxed with density functional theory in VASP, a plane-wave PAW code, using BEEF-vdW, a nonlocal van der Waals functional that was trained on molecules, solids and surfaces, with spin. DFT starts from a learned potential's guess (PET-MAD or PET-OMat) where that lies near the starting structure, and from the starting structure too where the guess goes far. A few collinear magnetic orders are tried wherever a moment survives, and the relaxation keeps the starting symmetry unless such an order lowers it. All this is at 0 K, for perfectly ordered crystals, without zero-point energy, spin–orbit coupling or a Hubbard U. VASP gives the energies, forces and stresses, and our own optimiser moves the atoms and the cell, with the stress corrected for the finite cutoff."}, "values": {"volume_Å3_per_atom": 12.6, "density_g_per_cm3": 4.95, "formation_energy_eV_per_atom": -2.332, "band_gap_eV": 1.11, "least_direct_gap_eV": 1.11, "magnetic_order": "antiferromagnetic", "net_spin_moment_μB_per_formula_unit": 0.0, "largest_atomic_spin_moment_μB": 1.33}, "structure": {"cell": {"a": 9.398, "c": 10.868}, "sites": [["Li", "6a", 0, 0, 0.25], ["Ca", "18e", 0.3507, 0, 0.25], ["Os", "6b", 0, 0, 0], ["O", "36f", 0.0312, 0.1852, 0.3939]], "relaxed_in": "BEEF-vdW", "starting_structure": "a measured one from the Crystallography Open Database", "before_relaxation": {"space_group": "R-3c", "cell": {"a": 9.274, "c": 10.78}, "sites": [["Li", "6a", 0, 0, 0.25], ["Ca", "18e", 0.3543, 0, 0.25], ["Os", "6b", 0, 0, 0], ["O", "36f", 0.0277, 0.1835, 0.3943]]}}, "measured": ["Measured at 290 K: a = 9.274 Å and c = 10.780 Å (Shi et al., Journal of the American Chemical Society, 2010; COD 4102563). The relaxed volume is 3.5% larger. In the measured cell, the relaxed fractional coordinates put every atom within 0.04 Å of its measured place."], "notes_on_the_results": {"notes": ["Relaxed LiCa₃OsO₆: space group R-3c, 22 atoms in the primitive cell, 12.60 Å³ per atom, 4.95 g/cm³", "Neighbours: Li has 6 O at 2.25 Å [distorted LiO₆ trigonal prism]. Ca has 8 O (6 at 2.32 to 2.52 and 2 at 2.84 Å). Os has 6 O at 1.98 Å [OsO₆ octahedron]. O has 1 Os at 1.98 Å, 1 Li at 2.25 Å and 4 Ca (3 at 2.32 to 2.52 and 1 at 2.84 Å). The shortest Li–Os distance is 2.72 Å, Ca–Os 3.19 Å, Li–Ca 3.30 Å and Ca–Ca 3.55 Å.", "Formation energy: −2.332 eV per atom, from bcc Li (space group Im-3m), fcc Ca (space group Fm-3m), hcp Os (space group P6_3/mmc) and O₂ molecules.", "Magnetism: antiferromagnetic, with no net moment. Spins are opposed in all of the Os–Os pairs at 5.43 Å and in all at 5.72 Å. The spins form alternating (101) layers, 3.3 Å apart. The moments within atomic spheres, whose radii are about 0.4 of each atom's shortest bond and so grow with it, are Os ±1.33, O ±0.11 μB.", "This is the lowest state found from seven collinear starts. On the structure relaxed from parallel spins, rougher runs with fewer k-points give the states these energies in meV per Os, by the share of Os–Os pairs that are opposed: this order (all at 5.43 Å, all at 5.72 Å and none at 6.52 Å), −52; all at 5.43 Å, 1/3 at 5.72 Å and 2/3 at 6.52 Å, −36; half at 5.43 Å, half at 5.72 Å and all at 6.52 Å, −32; half at 5.43 Å, half at 5.72 Å and 1/3 at 6.52 Å, −29; parallel, 0. With the full k-points, and relaxed only where that promised a gain, this state lies 52 meV per Os below parallel spins. Relaxing this order promised next to no gain, so its structure is the one to which the parallel start relaxed. The list leaves out further states, from −21 up.", "Band gap (BEEF-vdW): 1.11 eV, direct, at the zone-boundary point k = (0.5, 0, 0.5). Here k is in the reciprocal axes of the conventional cell."]}, "run_times": {"this_calculation": ["The learned potential PET-MAD, first guess at the structure, which DFT may not use (22 atoms): 15 s on 4 vCPUs (Intel Xeon).", "VASP, BEEF-vdW single point, 12 runs: from 43 s (22 atoms, 32 k-points, light settings) to 10 min (44 atoms, 16 k-points, spin-polarised, light settings) on 32 vCPUs (AMD EPYC), summing to 52 min.", "The learned potential PET-OMat, finite-difference Hessian to precondition DFT's relaxation (22 atoms): 15 s on 4 vCPUs (AMD EPYC).", "VASP, BEEF-vdW relaxation (22 atoms, 54 k-points, spin-polarised, 4 steps): 5.0 min on 32 vCPUs (Intel Xeon).", "VASP, BEEF-vdW single point with band energies (22 atoms, 108 k-points, bands at 148 k-points, spin-polarised): 8.6 min on 32 vCPUs (Intel Xeon).", "Together these used 35 vCPU-hours."]}}